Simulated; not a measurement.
{"formula": "Ag2HgGeSeS3", "space_group": "Cm", "property": "relaxed structure and formation energy", "method": {"name": "r²SCAN", "program": "dft", "known_error": "On compounds other than oxides and halides in our tests, it missed measured formation enthalpies by 0.06 eV per atom and volumes by 1.6% on average. Its competing phases and elements may have used any of our builds. Put on one zero, their energies agreed within 0.13 meV per atom in nine of ten, but about one magnetic run in fifty ended in another state."}, "notes": ["A learned potential took the relaxation's first steps, and DFT finished it. No distortion of lower symmetry was looked for, except any that an order of spins or orbitals brings, so the crystal may be unstable against one.", "The values with spin–orbit coupling rest on a further run, with no atom moved. All the others leave it out.", "The hull is built from a list of measured and predicted phases of these elements, in the same method. Most of those were relaxed by a learned potential and then loosely by DFT, which in a few left the potential's cell as it was.", "In our tests the cohesive energies of 22 transition metals missed by 0.4 eV per atom on average, and a compound carries its elements' errors in proportion.", "A label such as S1 counts that element's sites, in the structure's order.", "The formation energy is relative to fcc Ag, solid Hg, diamond Ge, trigonal Se and orthorhombic S₈.", "Our list of phases has no other structure of this formula, so none was compared.", "r²SCAN puts Cu's and Ag's filled d levels too high, so such a compound's gap is typically 0.6 to 1.1 eV too narrow, and can close."], "caution": "Some of these results are doubtful; see the notes after them.", "structure": {"cell": {"a": 8.126, "b": 7.978, "c": 7.123, "beta": 124.17}, "sites": [["Ag", "4b", 0, 0.2253, 0], ["Hg", "2a", 0.4688, 0, 0.4895], ["Ge", "2a", 0.9711, 0, 0.4808], ["Se", "2a", 0.3238, 0, 0.7404], ["S", "2a", 0.8569, 0, 0.7018], ["S", "4b", 0.369, 0.2762, 0.2513]], "relaxed_in": "r²SCAN", "before_relaxation": {"source": "a calculated one from the Open Quantum Materials Database", "space_group": "Cm", "cell": {"a": 8.259, "b": 8.172, "c": 7.128, "beta": 124.88}, "sites": [["Ag", "4b", 0, 0.2378, 0], ["Hg", "2a", 0.4978, 0, 0.4906], ["Ge", "2a", 0.9835, 0, 0.4814], ["Se", "2a", 0.3397, 0, 0.7338], ["S", "2a", 0.8827, 0, 0.7182], ["S", "4b", 0.3727, 0.2768, 0.2505]]}}, "values": {"formation_energy_eV_per_atom": -0.277, "energy_above_hull_meV_per_atom": 14, "cohesive_energy_eV_per_atom": 2.96, "band_gap_eV": 0.43, "gap_is_direct": true, "least_direct_gap_eV": 0.43, "density_g_per_cm3": 5.77, "volume_Å3_per_atom": 23.88, "magnetic_order": "none", "formation_energy_with_spin_orbit_eV_per_atom": -0.278, "band_gap_with_spin_orbit_eV": 0.42, "least_direct_gap_with_spin_orbit_eV": 0.42, "dimensions_of_bonding": 3, "is_polar": true, "nearest_neighbours_Å": {"Ge–S": 2.23, "Ge–Se": 2.38, "Ag–S": 2.51, "Hg–S": 2.62}, "neighbours": {"Ag": "3 S (1 at 2.51, 1 at 2.52 and 1 at 2.54 Å) and 1 Se at 2.70 Å [AgS₃Se tetrahedron, angles 101 to 121°]", "Hg": "3 S at 2.62 Å and 1 Se at 2.64 Å [HgS₃Se tetrahedron, angles 102 to 117°]", "Ge": "3 S (1 at 2.23 and 2 at 2.24 Å) and 1 Se at 2.38 Å [GeS₃Se tetrahedron, angles 104 to 113°]", "Se": "1 Ge at 2.38 Å, 1 Hg at 2.64 Å and 2 Ag at 2.70 Å", "S1": "1 Ge at 2.23 Å, 2 Ag at 2.51 Å and 1 Hg at 2.62 Å", "S2": "1 Ge at 2.24 Å, 2 Ag at 2.52 and 2.54 Å and 1 Hg at 2.62 Å"}, "shortest_distances_of_other_pairs_Å": {"Ag–Ag": 3.59, "Ag–Hg": 3.87, "Hg–Ge": 3.99, "Ag–Ge": 3.99}, "lowest_mixture_of_other_formulas": [{"formula": "Ag2GeS3", "space_group": "Cc", "share_of_atoms": 0.75, "formation_energy_eV_per_atom": -0.301, "structure_is_from": "our own calculations"}, {"formula": "HgSe", "space_group": "P3_221", "share_of_atoms": 0.25, "formation_energy_eV_per_atom": -0.261, "structure_is_from": "the Materials Project"}], "energy_above_that_mixture_meV_per_atom": 14}, "notes_on_the_results": {"notes": ["With a gap as narrow as this crystal's, r²SCAN can put the wrong valley lowest, as it does in Ge.", "Through its 1 Se and 3 S, Ag shares corners with 4 Ag (Ag–S/Se–Ag 91 to 108°), 4 Hg and 4 Ge. Through its 1 Se and 3 S, Hg shares corners with 8 Ag and 4 Ge. Through its 1 Se and 3 S, Ge shares corners with 8 Ag and 4 Hg.", "The HgSe in the mixture lies 5 meV per atom below its usual form, which is in space group F-43m (COD 9000047).", "No moments survive from a start with parallel spins.", "The band gap is direct, at Γ.", "Spin–orbit coupling changes the gap by at most a third, and on average narrows the direct gaps by under a third of the least one, so the bands are taken not to be inverted by it."]}, "run_times": {"relaxation_and_ground_state": ["The learned potential PET-MAD, first guess at the structure, which DFT may not use (8 atoms): 13 s on 4 vCPUs (AMD EPYC).", "r²SCAN single point, 4 runs (8 atoms): from 14 s (75 k-points) to 30 s (256 k-points) on 4 vCPUs, summing to 77 s.", "r²SCAN relaxation (8 atoms, 100 k-points, 6 steps): 29 s on 4 vCPUs (Intel Xeon 6975P-C).", "r²SCAN single point with band energies, 2 runs (8 atoms, 128 k-points): 14 s (bands at 21 k-points) and 33 s (bands at 172 k-points) on 4 vCPUs (Intel Xeon 6975P-C).", "r²SCAN+SOC single point with band energies, 2 runs (8 atoms, 75 k-points): 40 s (with a search for the band edges over many further k-points) and 48 s (bands at 9 k-points) on 4 vCPUs (Intel Xeon 6975P-C).", "Together these used 17 vCPU-minutes."]}}